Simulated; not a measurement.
{"formula": "Mg2In4Bi3", "space_group": "P-1", "property": "relaxed structure and formation energy", "method": {"name": "r²SCAN+rVV10", "program": "dft"}, "notes": ["The values with spin–orbit coupling rest on a further run, with no atom moved. All the others leave it out.", "The hull is built from a list of measured and predicted phases of these elements, in the same method. Most of those were relaxed by a learned potential and then loosely by DFT, which in a few left the potential's cell as it was.", "Without spin–orbit coupling, which lowers free atoms of Tl, Pb, Bi and Po, the cohesive energy is too high.", "The states at the Fermi level are averaged over about 0.1 eV.", "A label such as In1 counts that element's sites, in the structure's order.", "The formation energy is relative to hcp Mg, fcc In and rhombohedral Bi.", "Our list of phases has no other structure of this formula, so none was compared."], "caution": "Some of these results are doubtful; see the notes after them.", "values": {"formation_energy_eV_per_atom": -0.028, "energy_above_hull_meV_per_atom": 102, "cohesive_energy_eV_per_atom": 2.46, "band_gap_eV": 0.0, "states_at_fermi_level_per_eV_per_atom": 0.39, "unenhanced_sommerfeld_coefficient_mJ_per_K2_per_mol_of_atoms": 0.93, "density_g_per_cm3": 7.54, "volume_Å3_per_atom": 27.78, "magnetic_order": "none", "formation_energy_with_spin_orbit_eV_per_atom": -0.025, "band_gap_with_spin_orbit_eV": 0.0, "states_at_fermi_level_with_spin_orbit_per_eV_per_atom": 0.41, "dimensions_of_bonding": 3, "is_polar": false, "nearest_neighbours_Å": {"Mg–Bi": 3.01, "In–In": 3.06, "In–Bi": 3.11}, "neighbours": {"Mg": "4 Bi at 3.01 to 3.07 Å and 4 In at 3.12 to 3.44 Å", "In1": "2 Bi at 3.11 and 3.20 Å, 2 Mg at 3.12 and 3.20 Å and 4 In at 3.15 to 3.73 Å", "In2": "5 In (2 at 3.06 to 3.15 and 3 at 3.54 to 3.73 Å), 2 Mg at 3.16 and 3.44 Å and 3 Bi (1 at 3.17, 1 at 3.24 and 1 at 3.40 Å)", "Bi1": "2 Mg at 3.01 Å, 4 In (2 at 3.17 and 2 at 3.40 Å) and 2 Bi at 3.31 Å", "Bi2": "3 Mg (1 at 3.03, 1 at 3.06 and 1 at 3.07 Å), 3 In (1 at 3.11, 1 at 3.20 and 1 at 3.24 Å) and 2 Bi at 3.31 and 3.62 Å"}, "shortest_distances_of_other_pairs_Å": {"Mg–Mg": 3.87}, "lowest_mixture_of_other_formulas": [{"formula": "InBi", "space_group": "F-43m", "share_of_atoms": 0.37, "formation_energy_eV_per_atom": -0.04, "structure_is_from": "the Materials Project"}, {"formula": "Mg3Bi2", "space_group": "P-3m1", "share_of_atoms": 0.37, "formation_energy_eV_per_atom": -0.31, "structure_is_from": "the Materials Project"}, {"formula": "In", "share_of_atoms": 0.259}], "energy_above_that_mixture_meV_per_atom": 102}, "structure": {"cell": {"a": 4.813, "b": 6.623, "c": 8.36, "alpha": 76.38, "beta": 91.05, "gamma": 75.57}, "sites": [["Mg", "2i", 0.2163, 0.8341, 0.707], ["In", "2i", 0.1724, 0.4618, 0.3448], ["In", "2i", 0.3421, 0.3599, 0.9324], ["Bi", "1a", 0, 0, 0], ["Bi", "2i", 0.3912, 0.8615, 0.3572]], "relaxed_in": "r²SCAN+rVV10", "before_relaxation": {"source": "a calculated one from the Alexandria database", "space_group": "P-1", "cell": {"a": 5.087, "b": 6.919, "c": 7.997, "alpha": 75.04, "beta": 87.19, "gamma": 70.5}, "sites": [["Mg", "2i", 0.1598, 0.7811, 0.6885], ["In", "2i", 0.1877, 0.5218, 0.3376], ["In", "2i", 0.3288, 0.3444, 0.9822], ["Bi", "1a", 0, 0, 0], ["Bi", "2i", 0.4415, 0.8912, 0.3455]]}}, "notes_on_the_results": {"notes": ["DFT reaches this structure both by itself and after a learned potential has taken the relaxation's first steps. No distortion of lower symmetry was looked for, except any that an order of spins or orbitals brings, so the crystal may be unstable against one.", "The crystal's relaxation moved far from the starting structure.", "The InBi in the mixture lies 13 meV per atom below a measured form, which is in space group P4/nmm (COD 9008957).", "No moments survive from a start with parallel spins."], "on_the_method": {"known_error": "On compounds with a large volume per atom in our tests, it missed measured formation enthalpies by 0.06 eV per atom and volumes by 1.7% on average. Its competing phases and elements may have used any of our builds. Put on one zero, their energies agreed within 0.13 meV per atom in nine of ten, but about one magnetic run in fifty ended in another state."}}, "run_times": {"relaxation_and_ground_state": ["The learned potential PET-MAD, first guess at the structure, which DFT may not use (9 atoms): 21 s on 4 vCPUs (AMD EPYC).", "r²SCAN+rVV10 single point (9 atoms, 40 k-points, spin-polarised): 39 s on 4 vCPUs (Intel Xeon).", "r²SCAN+rVV10 single point, 4 runs (9 atoms): from 9 s (378 k-points) to 18 s (140 k-points, spin-polarised, light settings) on 16 vCPUs, summing to 51 s.", "r²SCAN+rVV10 relaxation, 6 runs (9 atoms): from 10 s (72 k-points, 2 steps) to 47 s (160 k-points, 13 steps) on 16 vCPUs, summing to 2.4 min.", "r²SCAN+rVV10 single point with band energies (9 atoms, 192 k-points, bands at 466 k-points): 29 s on 16 vCPUs (Intel Xeon).", "r²SCAN+rVV10 single point with density of states (9 atoms, 72 k-points, 576-point k-mesh for the density of states): 13 s on 16 vCPUs (Intel Xeon).", "r²SCAN+rVV10+SOC single point with density of states (9 atoms, 72 k-points, 576-point k-mesh for the density of states): 49 s on 16 vCPUs (Intel Xeon).", "Together these used 80 vCPU-minutes."]}}